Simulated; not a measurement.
{"formula": "Co5Al6", "space_group": "Immm", "property": "magnetic ground state among collinear orders", "method": {"name": "r²SCAN", "program": "dft", "known_error": "On metals of V to Ni other than oxides and halides in our tests, it told rightly whether a magnet has a net moment or is an antiferromagnet in 82 of 96, made strong magnets' net moments 14% too large on average, and gave moments to 13 of 22 that have no magnetic order. Its competing phases and elements may have used any of our builds. Put on one zero, their energies agreed within 0.13 meV per atom in nine of ten, but about one magnetic run in fifty ended in another state."}, "notes": ["The moments are spins alone, and a site's is that within a sphere whose radius is about 0.4 of its atom's shortest bond.", "A label such as Co1 counts that element's sites, in the structure's order.", "r²SCAN puts the magnetic metals Cr, Fe and Co too low in energy beside many of their compounds, so one that has been made can seem unstable, most of all where that element is among its competing phases.", "Plain r²SCAN's moments in the antiferromagnetic metals that we tested were about right where the measured ones are large, but 1 to 2 μB too high where those are about 2 μB or less. Plain r²SCAN also gives moments, small or large, to many metals that have no magnetic order."], "caution": "Some of these results are doubtful; see the notes after them.", "structure": {"cell": {"a": 4.013, "b": 5.568, "c": 12.006}, "sites": [["Co", "2a", 0, 0, 0], ["Co", "4i", 0, 0, 0.3281], ["Co", "4j", 0.5, 0, 0.1626], ["Al", "4h", 0, 0.238, 0.5], ["Al", "8l", 0, 0.2557, 0.1639]], "relaxed_in": "r²SCAN", "starting_structure": "a calculated one from the Alexandria database"}, "values": {"magnetic_order": "antiferromagnetic", "kind_of_order_is_decided_in_this_method": false, "net_moment_μB_per_formula_unit": 0.0, "site_moments_μB": {"Co1": [0.43, -0.43], "Co2": [0.52, -0.52], "Co3": [0.32, -0.32]}, "list_of_orders": [{"order": "the ground state's order (spins opposed in all of the Co2–Co3 pairs at 2.79 Å, half at 2.81 Å and half of the Co2–Co2 pairs at 3.89 Å)", "energy_meV_per_magnetic_atom": -2.6}, {"order": "spins opposed in all of the Co2–Co2 pairs at 3.89 Å (0.3 μB on only 3/5 of the Co)", "energy_meV_per_magnetic_atom": -1.8}, {"order": "parallel spins on Co1 (0.3 μB on only 1/5 of the Co)", "energy_meV_per_magnetic_atom": 0}]}, "ground_state": {"method": "r²SCAN", "program": "dft", "energy_above_hull_meV_per_atom": 47}, "notes_on_the_results": {"notes": ["By their coarse meshes of k-points, the list's energies can be several meV off.", "The magnetic order is undecided, since the lowest states are too close to rank with confidence. The values are for one of them. Spins are opposed in all of the Co2–Co3 pairs at 2.79 Å and in half of the Co1–Co3 pairs at 2.80 Å. DFT often gives a metal weak moments that the real one lacks, so this one's may not be real.", "This is the lowest state found from six collinear starts. The list's distances and energies, per Co, are from rougher runs with fewer k-points, on the structure relaxed from parallel spins. With the two compared states relaxed and with the full k-points, this state lies 3.3 meV per Co below the state whose large Co spins are parallel. The list leaves out the state without moments, which lies at +0.1."]}}